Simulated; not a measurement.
{"formula": "Ba2Y3Te6", "space_group": "C2/m", "property": "plasma frequency and Fermi velocity", "method": {"name": "r²SCAN+rVV10", "program": "The DFT code and BoltzTraP2 26.3.1", "known_error": "In our tests on 28 metals, its plasma frequencies missed the measured ones by 13% in the median and were mostly too high, most of all in the magnets Fe and FeSn, at 1.7 and 2.6 times the measured."}, "notes": ["BoltzTraP2 interpolated the bands from 160 irreducible k-points. The sums over the Fermi surface are at 300 K, without spin–orbit coupling. The plasma frequency is Drude's, unscreened. All electrons are taken to have one mean free path λ, which isn't calculated. Correlations that make electrons heavier are left out."], "structure": {"cell": {"a": 7.699, "b": 13.348, "c": 8.347, "beta": 108.01}, "sites": [["Ba", "4g", 0, 0.166, 0], ["Y", "2c", 0, 0, 0.5], ["Y", "4h", 0, 0.3317, 0.5], ["Te", "4i", 0.2659, 0, 0.2823], ["Te", "8j", 0.243, 0.1638, 0.7192]], "relaxed_in": "r²SCAN+rVV10", "starting_structure": "a calculated one from the Alexandria database"}, "values": {"plasma_frequency_eV": 2.33, "rms_fermi_velocity_1e5_m_per_s": 5.0, "resistivity_times_mean_free_path_1e-16_ohm_m2": 46.5, "lowest_plasma_frequency_eV": 2.07, "highest_plasma_frequency_eV": 2.47, "resistivity_times_mean_free_path_along_best_axis_1e-16_ohm_m2": 41.4, "resistivity_times_mean_free_path_along_worst_axis_1e-16_ohm_m2": 55.3}, "ground_state": {"method": "r²SCAN+rVV10", "program": "dft", "energy_above_hull_meV_per_atom": 28, "magnetic_order": "none"}, "notes_on_the_results": {"notes": ["The plasma frequency is 2.47 eV at 6° from a, 2.43 along b and 2.07 at 6° from the normal to the ab plane, with a root mean square of 2.33. On their own k-mesh, these sums have 0.31 states per eV and atom at the Fermi level.", "The resistivity times λ is 41.4 × 10⁻¹⁶ Ω m² at 6° from the normal to the bc plane, 44.8 along b and 55.3 at 6° from c, with a harmonic mean of 46.5."]}, "run_times": {"this_property": ["r²SCAN+rVV10 single point with band energies, 3 runs (11 atoms, 108 k-points): from 17 s (bands at 63 k-points) to 32 s (bands at 320 k-points) on 16 vCPUs (AMD EPYC), summing to 68 s.", "BoltzTraP2, band interpolation and Boltzmann transport, 2 runs (11 atoms, 3 bands): 2 s (63 irreducible k-points) and 2 s (160 irreducible k-points) on 4 vCPUs (AMD EPYC).", "Together these used 18 vCPU-minutes."]}}